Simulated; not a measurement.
{"formula": "Mg14GaAl", "space_group": "Amm2", "property": "plasma frequency and Fermi velocity", "method": {"name": "r²SCAN", "program": "The DFT code and BoltzTraP2 26.3.1", "known_error": "In our tests on 28 metals, its plasma frequencies missed the measured ones by 13% in the median and were mostly too high, most of all in the magnets Fe and FeSn, at 1.7 and 2.6 times the measured."}, "notes": ["BoltzTraP2 interpolated the bands from 5211 irreducible k-points. The sums over the Fermi surface are at 300 K, without spin–orbit coupling. The plasma frequency is Drude's, unscreened. All electrons are taken to have one mean free path λ, which isn't calculated. Correlations that make electrons heavier are left out."], "values": {"plasma_frequency_eV": 5.94, "rms_fermi_velocity_1e5_m_per_s": 8.96, "resistivity_times_mean_free_path_1e-16_ohm_m2": 13.1, "lowest_plasma_frequency_eV": 5.87, "highest_plasma_frequency_eV": 6.05, "resistivity_times_mean_free_path_along_best_axis_1e-16_ohm_m2": 13.1, "resistivity_times_mean_free_path_along_worst_axis_1e-16_ohm_m2": 13.3}, "structure": {"cell": {"a": 10.11, "b": 6.315, "c": 10.804}, "sites": [["Mg", "2a", 0, 0, 0], ["Mg", "2a", 0, 0, 0.4997], ["Mg", "4c", 0.2531, 0, 0.168], ["Mg", "4c", 0.2525, 0, 0.6677], ["Mg", "4d", 0, 0.2499, 0.252], ["Mg", "4e", 0.5, 0.2497, 0.7476], ["Mg", "8f", 0.2616, 0.2494, 0.9207], ["Ga", "2b", 0.5, 0, 0.0032], ["Al", "2b", 0.5, 0, 0.5029]], "relaxed_in": "r²SCAN", "starting_structure": "a calculated one from the Alexandria database"}, "ground_state": {"method": "r²SCAN", "program": "dft", "energy_above_hull_meV_per_atom": 34, "magnetic_order": "none"}, "notes_on_the_results": {"notes": ["The plasma frequency is 6.05 eV along b, 5.88 along c and 5.87 along a, with a root mean square of 5.94. On their own k-mesh, these sums have 0.36 states per eV and atom at the Fermi level.", "The resistivity times λ is 13.1 × 10⁻¹⁶ Ω m² along a, 13.1 along b and 13.3 along c, with a harmonic mean of 13.1."]}, "run_times": {"this_property": ["r²SCAN single point with band energies, 13 runs (16 atoms, 144 k-points): from 21 s (bands at 52 k-points) to 3.6 min (bands at 1,737 k-points) on 16 vCPUs (Intel Xeon), summing to 21 min.", "BoltzTraP2, band interpolation and Boltzmann transport, 5 runs (16 atoms, 9 bands): from 9 s (52 irreducible k-points) to 38 s (1,799 irreducible k-points) on 4 vCPUs (AMD EPYC), summing to 1.7 min.", "BoltzTraP2, band interpolation and Boltzmann transport (16 atoms, 9 bands, 5,211 irreducible k-points): 90 s on 32 vCPUs (AMD EPYC).", "Together these used 6.4 vCPU-hours."]}}